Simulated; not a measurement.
{"formula": "Zr4NbAl3", "space_group": "P4/mmm", "property": "plasma frequency and Fermi velocity", "method": {"name": "r²SCAN", "program": "The DFT code and BoltzTraP2 26.3.1", "known_error": "In our tests on 28 metals, its plasma frequencies missed the measured ones by 13% in the median and were mostly too high, most of all in the magnets Fe and FeSn, at 1.7 and 2.6 times the measured."}, "notes": ["BoltzTraP2 interpolated the bands from 129 irreducible k-points. The sums over the Fermi surface are at 300 K, without spin–orbit coupling. The plasma frequency is Drude's, unscreened. All electrons are taken to have one mean free path λ, which isn't calculated. Correlations that make electrons heavier are left out."], "values": {"plasma_frequency_eV": 2.19, "rms_fermi_velocity_1e5_m_per_s": 3.14, "resistivity_times_mean_free_path_1e-16_ohm_m2": 34.0, "lowest_plasma_frequency_eV": 1.3, "highest_plasma_frequency_eV": 2.52, "resistivity_times_mean_free_path_along_best_axis_1e-16_ohm_m2": 26.5, "resistivity_times_mean_free_path_along_worst_axis_1e-16_ohm_m2": 77.9}, "structure": {"cell": {"a": 4.56, "c": 7.527}, "sites": [["Zr", "4i", 0, 0.5, 0.2467], ["Nb", "1a", 0, 0, 0], ["Al", "1b", 0, 0, 0.5], ["Al", "1c", 0.5, 0.5, 0], ["Al", "1d", 0.5, 0.5, 0.5]], "relaxed_in": "r²SCAN", "starting_structure": "a calculated one from the Alexandria database"}, "ground_state": {"method": "r²SCAN", "program": "dft", "energy_above_hull_meV_per_atom": 84, "magnetic_order": "none"}, "notes_on_the_results": {"notes": ["The plasma frequency is 2.52 eV in the ab plane and 1.30 along c, with a root mean square of 2.19. On their own k-mesh, these sums have 0.37 states per eV and atom at the Fermi level.", "The resistivity times λ is 26.5 × 10⁻¹⁶ Ω m² in the ab plane and 77.9 along c, with a harmonic mean of 34.0.", "The remaining notes are on the crystal's structure and ground state.", "Another structure of this formula, one built by analogy with a form of Zr₄NbGa₃, in space group I4/mcm, lies 64 meV per atom below the crystal."]}, "run_times": {"this_property": ["r²SCAN single point with band energies, 2 runs (8 atoms, 294 k-points): 13 s (bands at 60 k-points) and 14 s (bands at 129 k-points) on 4 vCPUs (Intel Xeon).", "r²SCAN single point with band energies (8 atoms, 294 k-points, bands at 320 k-points): 10 s on 16 vCPUs (Intel Xeon).", "BoltzTraP2, band interpolation and Boltzmann transport, 2 runs (8 atoms, 4 bands): 3 s (60 irreducible k-points) and 3 s (129 irreducible k-points) on 4 vCPUs (AMD EPYC).", "Together these used 4.9 vCPU-minutes."]}}